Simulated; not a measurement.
{"formula": "LuScO3", "space_group": "Pnma", "property": "phonon spectrum", "method": {"name": "harmonic phonons by finite displacements in r²SCAN", "program": "Our DFT code for the forces and phonopy 4.13 for the interpolation, with our own scripts for the force constants and sums", "known_error": "In our tests of r²SCAN, 11 of 136 crystals with a measured structure had an imaginary mode, and in 7 crystals whose lowest mode was at 20i to 73i cm⁻¹, VASP's lay within 9 cm⁻¹ of it."}, "notes": ["The force constants are from frozen waves at 8 distinct wavevectors, on a superlattice that is at least 10 Å across.", "The LO–TO splitting is from Born charges and ε∞ found by perturbation theory in our DFT code with r²SCAN.", "The optical frequencies at Γ are without the shift of the longitudinal modes.", "The zone's boundary is listed only where a wave doubles the cell.", "The dispersion's lines are in the reciprocal axes of the conventional cell, and run from Γ up to the wave that doubles the primitive cell. A point with * is interpolated, which is least sure for the lowest branches, and can make a real mode imaginary. At ζ = 0 the longitudinal modes have their shift for that direction.", "A negative frequency is an imaginary one.", "Wavevectors q are in the reciprocal axes of the conventional cell.", "The remaining notes are on the crystal's structure and ground state.", "The gap in r²SCAN is typically 20 to 30% too narrow, by our tests."], "caution": "Some of these results are doubtful; see the notes after them.", "values": {"has_imaginary_modes": true, "most_imaginary_frequency_cm-1": -19, "most_imaginary_at": "q = (1/2, 0, 1/2)", "highest_frequency_cm-1": 711, "optical_frequencies_at_gamma_cm-1": [73, 90, 90, 92, 104, 105, 109, 111, 124, 148, 156, 174, 190, 196, 210, 217, 240, 249, 258, 269, 290, 292, 293, 295, 327, 329, 340, 343, 350, 352, 364, 379, 383, 389, 399, 403, 421, 449, 450, 459, 461, 463, 474, 480, 483, 491, 504, 515, 523, 527, 528, 561, 564, 579, 594, 671, 676], "highest_longitudinal_frequency_at_gamma_cm-1": 711, "frequencies_at_zone_boundary_cm-1": {"q = (1/2, 0, 1/2)": [-19, -19, 81, 81, 97, 97, 100, 100, 109, 109, 160, 160, 167, 167, 210, 210, 213, 213, 216, 216, 254, 254, 254, 254, 264, 264, 316, 316, 343, 343, 352, 352, 354, 354, 398, 398, 415, 415, 418, 418, 446, 446, 451, 451, 461, 461, 465, 465, 507, 507, 512, 512, 546, 546, 601, 601, 646, 646, 659, 659], "q = (0, 0, 1/2)": [48, 48, 77, 77, 85, 85, 91, 91, 111, 111, 140, 140, 142, 142, 203, 203, 208, 208, 233, 233, 259, 259, 280, 280, 301, 301, 304, 304, 332, 332, 344, 344, 374, 374, 385, 385, 388, 388, 419, 419, 445, 445, 448, 448, 463, 463, 479, 479, 501, 501, 501, 501, 559, 559, 588, 588, 656, 656, 681, 681], "q = (1/2, 0, 0)": [58, 58, 77, 77, 89, 89, 101, 101, 118, 118, 134, 134, 141, 141, 216, 216, 226, 226, 229, 229, 258, 258, 286, 286, 300, 300, 304, 304, 336, 336, 338, 338, 374, 374, 379, 379, 389, 389, 416, 416, 456, 456, 464, 464, 467, 467, 469, 469, 513, 513, 530, 530, 556, 556, 557, 557, 648, 648, 692, 692], "q = (1/2, 1/2, 0)": [58, 58, 58, 58, 96, 96, 96, 96, 123, 123, 123, 123, 187, 187, 187, 187, 247, 247, 247, 247, 265, 265, 265, 265, 300, 300, 300, 300, 347, 347, 347, 347, 356, 356, 356, 356, 424, 424, 424, 424, 441, 441, 441, 441, 477, 477, 477, 477, 521, 521, 521, 521, 552, 552, 552, 552, 671, 671, 671, 671], "q = (0, 1/2, 0)": [65, 65, 66, 66, 74, 74, 103, 103, 119, 119, 134, 134, 145, 145, 177, 177, 215, 215, 238, 238, 253, 253, 266, 266, 304, 304, 318, 318, 329, 329, 348, 348, 371, 371, 375, 375, 413, 413, 429, 429, 439, 439, 455, 455, 485, 485, 494, 494, 515, 515, 530, 530, 540, 540, 558, 558, 624, 624, 675, 675], "q = (0, 1/2, 1/2)": [68, 68, 81, 81, 85, 85, 100, 100, 106, 106, 117, 117, 160, 160, 191, 191, 224, 224, 254, 254, 256, 256, 270, 270, 299, 299, 306, 306, 328, 328, 347, 347, 371, 371, 373, 373, 409, 409, 418, 418, 441, 441, 446, 446, 463, 463, 486, 486, 496, 496, 505, 505, 555, 555, 587, 587, 664, 664, 674, 674], "q = (1/2, 1/2, 1/2)": [82, 82, 82, 82, 89, 89, 89, 89, 124, 124, 124, 124, 197, 197, 197, 197, 217, 217, 217, 217, 250, 250, 250, 250, 302, 302, 302, 302, 342, 342, 342, 342, 383, 383, 383, 383, 421, 421, 421, 421, 433, 433, 433, 433, 473, 473, 473, 473, 506, 506, 506, 506, 570, 570, 570, 570, 657, 657, 657, 657]}, "dispersion_cm-1": {"(ζ, 0, 0)": {"ζ = 0": [0, 0, 0, 73, 90, 90, 95, 104, 105, 109, 111, 124, 148, 156, 174, 190, 210, 213, 217, 249, 254, 258, 269, 292, 293, 295, 297, 327, 329, 340, 350, 352, 364, 371, 383, 389, 399, 403, 408, 421, 450, 459, 461, 463, 474, 480, 483, 491, 502, 504, 523, 527, 528, 561, 564, 573, 594, 671, 676, 711], "ζ = 1/4*": [47, 52, 69, 84, 88, 90, 96, 101, 105, 118, 120, 125, 142, 149, 194, 194, 213, 217, 224, 243, 253, 272, 282, 284, 291, 296, 301, 314, 326, 343, 354, 356, 363, 374, 379, 382, 393, 398, 404, 422, 452, 456, 460, 466, 472, 473, 478, 480, 507, 518, 522, 529, 534, 555, 566, 567, 612, 668, 681, 705], "ζ = 1/2": [58, 58, 77, 77, 89, 89, 101, 101, 118, 118, 134, 134, 141, 141, 216, 216, 226, 226, 229, 229, 258, 258, 286, 286, 300, 300, 304, 304, 336, 336, 338, 338, 374, 374, 379, 379, 389, 389, 416, 416, 456, 456, 464, 464, 467, 467, 469, 469, 513, 513, 530, 530, 556, 556, 557, 557, 648, 648, 692, 692]}, "(0, ζ, 0)": {"ζ = 0": [0, 0, 0, 73, 90, 92, 104, 105, 109, 111, 124, 148, 149, 156, 174, 190, 196, 210, 217, 240, 249, 258, 290, 292, 293, 295, 315, 327, 329, 340, 343, 352, 363, 364, 379, 383, 389, 403, 421, 449, 450, 459, 461, 461, 474, 480, 481, 491, 504, 515, 523, 527, 528, 561, 564, 579, 594, 636, 671, 676], "ζ = 1/4*": [34, 39, 51, 74, 81, 93, 97, 104, 115, 118, 119, 141, 150, 161, 165, 189, 197, 223, 226, 234, 252, 253, 272, 286, 294, 310, 312, 323, 326, 338, 347, 350, 366, 366, 377, 381, 397, 411, 427, 436, 447, 448, 450, 462, 479, 486, 489, 500, 501, 516, 526, 529, 529, 559, 561, 562, 609, 633, 672, 676], "ζ = 1/2": [65, 65, 66, 66, 74, 74, 103, 103, 119, 119, 134, 134, 145, 145, 177, 177, 215, 215, 238, 238, 253, 253, 266, 266, 304, 304, 318, 318, 329, 329, 348, 348, 371, 371, 375, 375, 413, 413, 429, 429, 439, 439, 455, 455, 485, 485, 494, 494, 515, 515, 530, 530, 540, 540, 558, 558, 624, 624, 675, 675]}, "(0, 0, ζ)": {"ζ = 0": [0, 0, 0, 73, 90, 90, 92, 104, 105, 111, 112, 124, 148, 156, 190, 196, 209, 210, 217, 240, 249, 258, 269, 290, 292, 293, 327, 329, 332, 340, 343, 350, 353, 364, 379, 389, 399, 403, 421, 428, 449, 450, 461, 463, 474, 480, 483, 491, 504, 515, 522, 527, 528, 541, 561, 579, 594, 671, 676, 701], "ζ = 1/4*": [44, 49, 69, 72, 87, 94, 94, 98, 105, 107, 112, 118, 150, 167, 179, 200, 203, 215, 225, 236, 251, 261, 282, 287, 287, 295, 303, 323, 338, 343, 350, 353, 360, 371, 372, 388, 390, 404, 414, 430, 440, 443, 447, 460, 473, 475, 477, 490, 499, 503, 509, 511, 552, 558, 559, 593, 623, 670, 674, 695], "ζ = 1/2": [48, 48, 77, 77, 85, 85, 91, 91, 111, 111, 140, 140, 142, 142, 203, 203, 208, 208, 233, 233, 259, 259, 280, 280, 301, 301, 304, 304, 332, 332, 344, 344, 374, 374, 385, 385, 388, 388, 419, 419, 445, 445, 448, 448, 463, 463, 479, 479, 501, 501, 501, 501, 559, 559, 588, 588, 656, 656, 681, 681]}}, "density_of_states": {"bin_width_cm-1": 40, "percent_of_modes": [0, 5, 11, 5, 4, 7, 7, 7, 7, 7, 7, 10, 8, 5, 3, 1, 5, 1], "percent_imaginary": "<0.1"}, "mean_frequency_cm-1": null, "zero_point_energy_meV_per_atom": null, "vibrational_entropy_J_per_K_mol_atoms": null, "isochoric_heat_capacity_J_per_K_mol_atoms": null}, "structure": {"cell": {"a": 5.647, "b": 7.896, "c": 5.338}, "sites": [["Lu", "4c", 0.0639, 0.25, 0.4772], ["Sc", "4a", 0, 0, 0], ["O", "4c", 0.4362, 0.25, 0.6392], ["O", "8d", 0.1922, 0.5729, 0.6887]], "relaxed_in": "r²SCAN", "starting_structure": "a calculated one from the Materials Project"}, "ground_state": {"method": "r²SCAN", "program": "our DFT code", "energy_above_hull_meV_per_atom": 43, "magnetic_order": "none"}, "notes_on_the_results": {"notes": ["There are imaginary modes at 1 of the 8 wavevectors that were calculated. The lowest calculated mode is 19i cm⁻¹ at q = (1/2, 0, 1/2). It has 73% of its kinetic energy on Lu and 21% on O, and moves the atoms mostly along b. O moves furthest. So the crystal would probably distort at 0 K, unless zero-point motion prevents it. Heat can make such a structure stable, which harmonic phonons can't show.", "The sums over the modes don't count as values, since they need every mode to be real. With every imaginary mode taken as a real one of the same size, the sums over the zone give a mean frequency of 336 cm⁻¹, a zero-point energy of 62.5 meV per atom, and at 298 K an entropy of 20.6 and a heat capacity of 19.6 J/(K·mol of atoms)."]}, "run_times": {"this_property": ["Our DFT code, r²SCAN single point, 21 runs (20 atoms, 64 k-points): 26 to 46 s each on 4 vCPUs (AMD EPYC), summing to 12 min.", "Our DFT code, r²SCAN single point, 60 runs (40 atoms, 32 k-points): 21 to 56 s each on 16 vCPUs, summing to 29 min.", "Our DFT code, r²SCAN DFPT permittivity and Born charges with their ground state (20 atoms, 36 k-points, further k-points of its own for the field's response): 14 s on 16 vCPUs (AMD EPYC).", "phonopy, phonon spectrum and thermal properties from given force constants (20 atoms): 6 s on 4 vCPUs (AMD EPYC).", "phonopy, phonon density of states from given force constants (20 atoms): 2 s on 4 vCPUs (AMD EPYC).", "phonopy, phonon dispersion from given force constants (20 atoms): 2 s on 4 vCPUs (AMD EPYC).", "Together these used 8.7 vCPU-hours."]}}